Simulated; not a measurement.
{"formula": "HfCu2", "space_group": "P6/mmm", "property": "optical response and colour of a metal", "method": {"name": "r²SCAN", "program": "dft", "known_error": "In our tests on 21 metals, its reflectance near 633 nm missed the measured one by 4 percentage points in the median, but by 19 to 28 in copper, TiN and AuAl₂, and in an earlier test by 38 in VN."}, "notes": ["The spectrum is that of independent particles, without local fields or spin–orbit coupling. The free electrons' damping isn't calculated, but taken as 0.1 eV. The transitions between bands are smeared by 0.1 eV, and their lifetimes, which would smooth peaks and dips, are left out.", "A reflectance is a flat surface's at normal incidence, and the colour is that of its mirror reflection in daylight. They and ε are means over polarisations. The film is free-standing and has that mean ε, and the sunlight is AM1.5G. The sphere is far smaller than the wavelength, and a value for a range is a mean over photon energy.", "r²SCAN puts the filled d bands of Cu too high, so any transitions from them begin too low, in a true metal by some tenths of an eV.", "The lowest plasmon is taken as the first energy at which ε₁ rises through zero with an ε₂ under 2, or under 5 if that zero is sharp. The strongest peak of energy loss can lie far higher. Over 8 eV ε₁ often grazes zero, so the plasmon can be many eV wide, and another zero could have counted. Its energy hasn't been tested against measurement."], "values": {"unscreened_plasma_energy_of_free_electrons_eV": 4.61, "least_unscreened_plasma_energy_over_polarisations_eV": 4.42, "polarisation_of_plasmon_and_onset": "along c", "lowest_plasmon_eV": 14.37, "interband_onset_eV": null, "reflectance_percent": {"450 nm": 51, "550 nm": 64, "633 nm": 65, "650 nm": 65}, "permittivity_at_633_nm": {"ε1": -13, "ε2": 26}, "interband_ε2": {"0.5 eV": 62, "0.75 eV": 52, "1 eV": 44, "1.25 eV": 45, "1.5 eV": 36, "2 eV": 24, "3 eV": 11, "5 eV": 5.6}, "plasmonic_quality_−ε1/ε2_at_633_nm": 0.51, "colour_CIELAB": {"L*": 83, "a*": -1, "b*": 11, "C*": 11}, "sunlight_absorbed_by_an_opaque_piece_percent": 36, "daylight_through_a_10_nm_film_percent": 22, "width_of_hyperbolic_range_eV": 0.0, "absorption_of_a_small_sphere_in_water_um2_per_um3": {"400 to 700 nm": 17, "700 to 1350 nm": 4.2}, "mean_interband_ε2_from_800_to_2500_nm": 47}, "structure": {"cell": {"a": 4.233, "c": 2.859}, "sites": [["Hf", "1a", 0, 0, 0], ["Cu", "2d", "1/3", "2/3", 0.5]], "relaxed_in": "r²SCAN", "starting_structure": "a calculated one from the Alexandria database"}, "ground_state": {"method": "r²SCAN", "program": "dft", "energy_above_hull_meV_per_atom": 42, "magnetic_order": "none"}, "notes_on_the_results": {"notes": ["The free electrons' plasma energy is 4.61 eV (4.4 across c and 5.0 along c). The plasmon is given for light polarised along c, where the crystal conducts best. That polarisation's ε₁ first rises through zero at 0.64 eV, but with an ε₂ of 53 that is too damped to count as a plasmon. The lowest zero that is sharp, or has little loss, is the plasmon at 14.37 eV.", "Up to 8 eV, the mean ε₂ of the transitions between bands has a local peak of 62 at 0.6 eV. For light polarised along c, the ε₂ of the transitions between bands is already over 1 at 0.3 eV, the lowest energy that is looked at, so no onset is given. A clear window, in which it stays under 1 just above the plasmon, is looked for only where the plasmon lies under 5 eV.", "At 633 nm, by axis, ε is −6.5 + 18i across c and −27 + 42i along c. Depending on the polarisation, it reflects 60% across c and 76% along c, a contrast of 16 points.", "The absorption of a small sphere of it in water has no strong, clear peak between 0.5 and 5 eV, but rises to 88 μm² per μm³ by 5 eV. The sphere's plasmon needs ε₁ near −3.5 and a small ε₂.", "From 5.47 eV to 7.27 eV, ε₁ is negative for one polarisation and positive for another, and that is the widest of several such stretches. But to count as hyperbolic it has to be larger in size than ε₂ in both, and no such range is 0.05 eV wide. Within that stretch it comes nearest at 6.88 eV, where ε is 1.4 + 6.0i across c and −2.6 + 5.2i along c."]}, "run_times": {"this_property": ["r²SCAN single point with independent-particle optics (3 atoms, 1,500 k-points, 53 bands, k·p interpolation between the k-points): 28 s on 4 vCPUs (AMD EPYC)."]}}